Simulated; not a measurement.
{"formula": "HfO2", "space_group": "Pca2_1", "property": "a dopant's or impurity's charge states, levels and formation energy", "of": {"defect": "Au on Hf's site"}, "series": ["Guests on Hf's site in HfO2 (Pca2_1)", "Au on Hf's site in different crystals"], "results": {"r²SCAN": {"method": {"name": "r²SCAN supercell at one k-point, searched from several starting structures in PBEsol, with more supplied afterwards, corrected for its size, and set against HSE06's band edges, with the energies of the states that are stable or nearly so from a larger supercell of 192 atoms", "program": "VASP 6.6.1 for the supercells and the alignment of the band edges, and our DFT code for the host's permittivities, gap in HSE06 and competing phases, with our own scripts for the search, the relaxations and the size correction", "known_error": "As it's run here, against 33 measured levels of 4d and 5d metals on a site (21 in Si or Ge), this method was 0.18 eV off on average, or 14% of the gap (35% at worst), and mostly too high, where guessing mid-gap is 26% off. Any that it didn't find in the gap (5) count as at its edge. That passed our mark. The tests of the method as it's run here weren't blind: the calculation, and our rules for which values count, were refined after results on those cases had been seen, though nothing was fitted to them. Formation energies were checked only for 8 interstitial 3d metals in Si, and were 0.43 eV (16%) from measured ones on average, and mostly too low.", "formation_energies": "They are VASP's, all lowered by 0.14 eV, which is our DFT code's difference from it on single points at a charge of −2, each with its own elements. That is because VASP's PAW files here are lighter. At a charge of +1 the shifted energy still lies about 0.14 eV above our DFT code's."}, "values": {"host_band_gap_in_HSE06_eV": 6.08, "stable_charges": [1, 0, -1, -2, -3, -5], "further_charges_may_be_stable": true, "transition_levels": [{"charges": "+1/0", "above_valence_band_eV": 1.32, "below_conduction_band_eV": 4.76}, {"charges": "0/-1", "above_valence_band_eV": 1.67, "below_conduction_band_eV": 4.41}, {"charges": "-1/-2", "above_valence_band_eV": 2.98, "below_conduction_band_eV": 3.1}, {"charges": "-2/-3", "above_valence_band_eV": 3.46, "below_conduction_band_eV": 2.63}, {"charges": "-3/-5", "above_valence_band_eV": 4.4, "below_conduction_band_eV": 1.68}], "formation_energy_with_fermi_level_at_valence_band_top_eV": {"+1": 2.35, "0": 3.67, "-1": 5.34, "-2": 8.32, "-3": 11.77, "-4": 16.98, "-5": 20.57}, "formation_energy_with_fermi_level_in_mid_gap_eV": 2.23, "growth_for_these_energies": {"favours_the_defect": "most", "chemical_potentials_from_elements_at_0_K_eV": {"Au": 0.0, "Hf": -9.15}, "in_equilibrium_with": ["elemental Au", "O₂ gas at 1000 K and 1 bar"]}, "unpaired_electrons": {"+1": 0, "0": 1, "-1": 0, "-2": 1, "-3": 0, "-5": 0}, "capture_of_a_carrier": {"charge_before": -1, "captures": "electron", "zero_phonon_line_eV": 3.1, "relaxation_energy_eV": 1.17, "mean_phonon_energy_meV": 70, "huang_rhys_factor": 16.7, "classical_barrier_to_nonradiative_capture_eV": 0.8, "emission_peak_if_radiative_eV": 1.94, "emission_width_at_300_K_eV": 0.72}}, "bader_charges": {"method": "Bader's partition of r²SCAN's density in our DFT code, on VASP's structures and spins, in units of e. They are usually much smaller than formal charges.", "by_the_cell's_charge": {"+1": {"guest": 1.67, "atom_that_it_replaces": 2.74, "nearest_neighbours": [{"element": "O", "count": 6, "mean_charge": -1.12, "in_the_perfect_crystal": -1.37}]}, "0": {"guest": 1.42, "atom_that_it_replaces": 2.74, "nearest_neighbours": [{"element": "O", "count": 5, "mean_charge": -1.15, "in_the_perfect_crystal": -1.37}]}, "−1": {"guest": 1.23, "atom_that_it_replaces": 2.74, "nearest_neighbours": [{"element": "O", "count": 4, "mean_charge": -1.19, "in_the_perfect_crystal": -1.37}]}, "−2": {"guest": 0.93, "atom_that_it_replaces": 2.74, "nearest_neighbours": [{"element": "O", "count": 4, "mean_charge": -1.26, "in_the_perfect_crystal": -1.37}]}, "−3": {"guest": 0.45, "atom_that_it_replaces": 2.74, "nearest_neighbours": [{"element": "O", "count": 3, "mean_charge": -1.24, "in_the_perfect_crystal": -1.36}]}, "−5": {"guest": -0.5, "atom_that_it_replaces": 2.74, "nearest_neighbours": [{"element": "Hf", "count": 2, "mean_charge": 2.58, "in_the_perfect_crystal": 2.74}, {"element": "O", "count": 2, "mean_charge": -1.29, "in_the_perfect_crystal": -1.36}]}}}, "second_code": {"method": "Our DFT code repeated the stable states in r²SCAN as single points on VASP's structures and spins, with its own PAW files and its own energies of the elements. It then searched each for a lower electronic state, with the spin free and the atoms held. The structures, the band edges, any change in a larger supercell and any hydrogen-like estimate are taken from the first calculation, so those aren't checked.", "levels_above_valence_band": {"(+1/0)": {"VASP_eV": 1.32, "dft_eV": 1.35, "difference_as_percent_of_the_gap": 0.5}, "(0/−1)": {"VASP_eV": 1.67, "dft_eV": 1.67, "difference_as_percent_of_the_gap": 0.0}, "(−1/−2)": {"VASP_eV": 2.98, "dft_eV": 3.09, "difference_as_percent_of_the_gap": 1.8}, "(−2/−3)": {"VASP_eV": 3.46, "dft_eV": 3.54, "difference_as_percent_of_the_gap": 1.4}, "(−3/−5)": {"VASP_eV": 4.4, "dft_eV": 4.4, "difference_as_percent_of_the_gap": 0.0}}, "formation_energy_from_the_elements_in_mid_gap": {"VASP_eV": 11.52, "dft_eV": 11.38, "difference_as_percent": -1.2}, "search_by_charge": {"+1": "It found no state more than 0.05 eV lower.", "0": "It found no state more than 0.05 eV lower.", "−1": "It found no state more than 0.05 eV lower.", "−2": "It found no state more than 0.05 eV lower.", "−3": "It found no state more than 0.05 eV lower.", "−5": "It found no state more than 0.05 eV lower."}}, "g0w0": {"method": "Our DFT code ran G₀W₀ from r²SCAN, without spin–orbit coupling, on the host's own cell, with a k-mesh of 3×3×3, and on the defect's closed shells, with the supercell's 96 sites and one k-point. A closed shell's quasiparticle gives the level with the atoms held, and our own code corrects that for the cell's size, taking its charge as a point. VASP's energy of the relaxation that follows is added where an electron leaves, and subtracted where one arrives. A level that takes several electrons at once is the mean of its steps. These levels weren't converged in the cell's size or checked against measurements, and a d or f level can depend strongly on the functional from which G₀W₀ starts.", "host's_gap_eV": 6.45, "levels": {"(+1/0)": {"r²SCAN's_level_as_percent_of_HSE06's_gap": 22, "G₀W₀'s_level_above_its_valence_band_eV": 1.27, "as_percent_of_its_gap": 20, "steps": [{"from_charge": 1, "to_charge": 0, "G₀W₀'s_level_with_the_atoms_held_eV": 2.61, "r²SCAN's_relaxation_energy_eV": 1.3, "change_in_a_larger_supercell_eV": -0.04}]}, "(0/−1)": {"r²SCAN's_level_as_percent_of_HSE06's_gap": 27, "G₀W₀'s_level_above_its_valence_band_eV": 1.48, "as_percent_of_its_gap": 23, "steps": [{"from_charge": -1, "to_charge": 0, "G₀W₀'s_level_with_the_atoms_held_eV": 0.62, "r²SCAN's_relaxation_energy_eV": 0.87, "change_in_a_larger_supercell_eV": -0.01}]}, "(−1/−2)": {"r²SCAN's_level_as_percent_of_HSE06's_gap": 49, "G₀W₀'s_level_above_its_valence_band_eV": 2.93, "as_percent_of_its_gap": 45, "steps": [{"from_charge": -1, "to_charge": -2, "G₀W₀'s_level_with_the_atoms_held_eV": 4.14, "r²SCAN's_relaxation_energy_eV": 1.17, "change_in_a_larger_supercell_eV": -0.04}]}, "(−2/−3)": {"r²SCAN's_level_as_percent_of_HSE06's_gap": 57, "G₀W₀'s_level_above_its_valence_band_eV": 3.4, "as_percent_of_its_gap": 53, "steps": [{"from_charge": -3, "to_charge": -2, "G₀W₀'s_level_with_the_atoms_held_eV": 1.66, "r²SCAN's_relaxation_energy_eV": 1.78, "change_in_a_larger_supercell_eV": -0.03}]}, "(−3/−5)": {"r²SCAN's_level_as_percent_of_HSE06's_gap": 72, "G₀W₀'s_level_above_its_valence_band_eV": 4.67, "as_percent_of_its_gap": 72, "steps": [{"from_charge": -3, "to_charge": -4, "G₀W₀'s_level_with_the_atoms_held_eV": 6.79, "r²SCAN's_relaxation_energy_eV": 0.75, "change_in_a_larger_supercell_eV": -0.37}, {"from_charge": -5, "to_charge": -4, "G₀W₀'s_level_with_the_atoms_held_eV": 2.67, "r²SCAN's_relaxation_energy_eV": 0.91, "change_in_a_larger_supercell_eV": 0.08}]}}}}, "HSE06": {"method": {"name": "HSE06 supercell at one k-point, with the atoms relaxed from where r²SCAN left them after a search in PBEsol, and from the structures that were supplied afterwards, and corrected for its size, with r²SCAN's changes of energy in a larger supercell of 192 atoms", "program": "Our DFT code, after the semilocal runs in VASP 6.6.1, with our own scripts for the search, the relaxations and the size correction", "known_error": "As it's run here, against 33 measured levels of 4d and 5d metals on a site (21 in Si or Ge), this method was 0.12 eV off on average, or 10% of the gap (32% at worst), and mostly too high, where guessing mid-gap is 26% off. Any that it didn't find in the gap (6) count as at its edge. That passed our mark. The tests of the method as it's run here weren't blind: the calculation, and our rules for which values count, were refined after results on those cases had been seen, though nothing was fitted to them."}, "values": {"host_band_gap_eV": 6.09, "stable_charges": [1, 0, -1, -2, -3, -5], "further_charges_may_be_stable": true, "transition_levels": [{"charges": "+1/0", "above_valence_band_eV": 1.27, "below_conduction_band_eV": 4.82}, {"charges": "0/-1", "above_valence_band_eV": 1.52, "below_conduction_band_eV": 4.57}, {"charges": "-1/-2", "above_valence_band_eV": 3.06, "below_conduction_band_eV": 3.03}, {"charges": "-2/-3", "above_valence_band_eV": 3.59, "below_conduction_band_eV": 2.5}, {"charges": "-3/-5", "above_valence_band_eV": 4.57, "below_conduction_band_eV": 1.52}], "capture_of_a_carrier": {"charge_before": -2, "captures": "hole", "zero_phonon_line_eV": 3.06, "relaxation_energy_eV": 1.23, "mean_phonon_energy_meV": 62, "huang_rhys_factor": 19.9, "classical_barrier_to_nonradiative_capture_eV": 0.68, "emission_peak_if_radiative_eV": 1.83, "emission_width_at_300_K_eV": 0.71}}}, "DD-RSH-CAM": {"method": {"name": "DD-RSH-CAM supercell at one k-point, with the atoms relaxed from where r²SCAN left them after a search in PBEsol, and from its own state with a further hole, and from the structures that were supplied afterwards, and corrected for its size, with r²SCAN's changes of energy in a larger supercell of 192 atoms", "program": "Our DFT code, after the semilocal runs in VASP 6.6.1, with our own scripts for the search, the relaxations and the size correction", "known_error": "As it's run here, against 31 measured levels of 4d and 5d metals on a site (21 in Si or Ge), this method was 0.17 eV off on average, or 13% of the gap (32% at worst), and mostly too high, where guessing mid-gap is 25% off. Any that it didn't find in the gap (6) count as at its edge. That passed our mark. It gave no value for 2 more. The tests of the method as it's run here weren't blind: the calculation, and our rules for which values count, were refined after results on those cases had been seen, though nothing was fitted to them."}, "values": {"host_band_gap_eV": 7.12, "stable_charges": [1, 0, -1, -2, -3, -5], "further_charges_may_be_stable": true, "transition_levels": [{"charges": "+1/0", "above_valence_band_eV": 1.68, "below_conduction_band_eV": 5.44}, {"charges": "0/-1", "above_valence_band_eV": 2.17, "below_conduction_band_eV": 4.95}, {"charges": "-1/-2", "above_valence_band_eV": 3.44, "below_conduction_band_eV": 3.68}, {"charges": "-2/-3", "above_valence_band_eV": 4.24, "below_conduction_band_eV": 2.89}, {"charges": "-3/-5", "above_valence_band_eV": 5.29, "below_conduction_band_eV": 1.84}], "capture_of_a_carrier": {"charge_before": -1, "captures": "electron", "zero_phonon_line_eV": 3.68, "relaxation_energy_eV": 1.53, "mean_phonon_energy_meV": 76, "huang_rhys_factor": 20.2, "classical_barrier_to_nonradiative_capture_eV": 0.75, "emission_peak_if_radiative_eV": 2.15, "emission_width_at_300_K_eV": 0.85}}}}, "agreement": "The functionals r²SCAN, HSE06 and DD-RSH-CAM agree that this defect can turn positive (a donor level) or negative (an acceptor level), and that it is stable at a charge of +1, 0, −1, −2, −3 and −5. A level counts here however deep it is, and needn't dope the crystal. Further charges may be stable in each. Of the levels that can be compared, (0/−1) differs most: r²SCAN, HSE06 and DD-RSH-CAM put it 27%, 25% and 30% of the way up their gaps, and differ by 5% of the gap. These results aren't independent: they share the structures that were supplied, the hybrids otherwise start from r²SCAN's structures and spins, from each other's, or from their own with a further hole, and try no other charge, and r²SCAN takes HSE06's band edges.", "formation_energy_from_the_elements_in_mid_gap": {"about": "The guest comes from its element at 0 K, and any atom that it replaces returns to its own, so no compound limits their chemical potentials. The Fermi level is in the middle of HSE06's gap, and each method has its own lowest charge there. The elements have r²SCAN's structures and magnetic orders in each method, but for weak moments and moves worth under 0.05 eV, and any change that r²SCAN found in a larger supercell is added in each, unless the notes on HSE06 say otherwise. Unless it's noted otherwise, the r²SCAN and rev-vdW-DF2 values are VASP's, shifted by our DFT code's difference from it on single points in r²SCAN. The HSE06 value comes from the same code and supercells as its levels, with no dispersion forces. The rev-vdW-DF2 value comes from single points in VASP on r²SCAN's structures and spins, at each charge within 0.5 eV of the lowest in r²SCAN. HSE06's and rev-vdW-DF2's formation energies haven't been checked against measurements. The charge in mid-gap is −2 in r²SCAN, −1 in HSE06, −1 in rev-vdW-DF2. HSE06's value rests on elemental Hf, and a hybrid is poorly suited to a metal with partly filled d bands.", "r²SCAN": {"program": "VASP, shifted towards our DFT code", "charge": -2, "energy_eV": 11.38}, "HSE06": {"program": "our DFT code", "charge": -1, "energy_eV": 11.59, "by_charge_with_fermi_level_at_valence_band_top_eV": {"+1": 11.84, "0": 13.12, "−1": 14.64, "−2": 17.7, "−3": 21.29, "−5": 30.44}}, "rev-vdW-DF2": {"program": "VASP, shifted towards our DFT code", "charge": -1, "energy_eV": 10.85}, "agreement": {"on_the_sign": "they agree", "spread_eV": 0.74, "spread_as_percent_of_the_mean_size": 7}}, "explaining_quantities": {"about": "These are for the first supercell, and the charges that came out stable, except those whose energy is only an estimate. Each functional relaxes from the last one's structure, and stops once it's predicted to gain under 8 meV more (16 in r²SCAN, after its first step), so distances may be a few hundredths of an Å off its own minimum, or still the last one's. One k-point can split bonds that should be equal, by as much as 6% for a soft centre in a narrow gap, and so a splitting of that size doesn't show a real distortion. A guest's move off its site may be false too. Orbitals are Kohn–Sham ones at the supercell's one k-point, which misses the band edges, and count from that functional's own valence-band top with no correction for the cell's charge, so they aren't transition levels. The nearest atoms needn't all be bonded.", "host_band_edges_on_r²SCAN's_structure_with_the_mean_potentials_aligned": {"r²SCAN": {"valence_band_top_eV": 0.0, "conduction_band_bottom_eV": 4.9}, "HSE06": {"valence_band_top_eV": -0.73, "conduction_band_bottom_eV": 5.36}}, "host_static_permittivity_in_r²SCAN_principal_values": [19.2, 22.0, 23.7], "r²SCAN": {"moments_and_shares": "within VASP's atomic spheres", "nearest_atoms_of_the_replaced_atom_Å": {"O": [2.03, 2.11, 2.13, 2.13, 2.14, 2.23, 2.26]}, "by_charge": {"+1": {"no_atom_moved_in_this_functional": true, "nearest_atoms_Å": {"O": [2.01, 2.03, 2.03, 2.05, 2.06, 2.1, 2.9]}, "guest_off_its_site_Å": 0.33, "largest_move_of_a_host_atom_Å": 0.33, "the_cell's_moment_μB": 0, "highest_filled_orbital": {"eV": -0.1, "percent_on_the_guest": 0}, "lowest_empty_orbital": {"eV": 1.35, "percent_on_the_guest": 39}}, "0": {"nearest_atoms_Å": {"O": [2.02, 2.03, 2.07, 2.07, 2.24, 2.54, 2.73]}, "guest_off_its_site_Å": 0.26, "largest_move_of_a_host_atom_Å": 0.42, "the_cell's_moment_μB": 1, "moment_on_the_guest_μB": 0.32, "highest_filled_orbital": {"eV": 0.23, "percent_on_the_guest": 30}, "lowest_empty_orbital": {"eV": 1.25, "percent_on_the_guest": 38}}, "-1": {"nearest_atoms_Å": {"O": [2.0, 2.02, 2.07, 2.08, 2.6, 2.66, 2.78]}, "guest_off_its_site_Å": 0.25, "largest_move_of_a_host_atom_Å": 0.82, "the_cell's_moment_μB": 0, "highest_filled_orbital": {"eV": 0.52, "percent_on_the_guest": 29}, "lowest_empty_orbital": {"eV": 2.46, "percent_on_the_guest": 48}}, "-2": {"nearest_atoms_Å": {"O": [2.08, 2.16, 2.23, 2.25, 2.57, 2.65, 2.76]}, "guest_off_its_site_Å": 0.26, "largest_move_of_a_host_atom_Å": 0.79, "the_cell's_moment_μB": 1, "moment_on_the_guest_μB": 0.53, "highest_filled_orbital": {"eV": 1.72, "percent_on_the_guest": 49}, "lowest_empty_orbital": {"eV": 2.82, "percent_on_the_guest": 57}}, "-3": {"nearest_atoms_Å": {"O": [2.07, 2.11, 2.25, 2.64, 2.82], "Hf": [2.88, 2.89]}, "guest_off_its_site_Å": 1.04, "largest_move_of_a_host_atom_Å": 0.77, "the_cell's_moment_μB": 0, "highest_filled_orbital": {"eV": 1.28, "percent_on_the_guest": 49}, "lowest_empty_orbital": {"eV": 4.82, "percent_on_the_guest": 22}}, "-5": {"nearest_atoms_Å": {"O": [2.37, 2.45, 2.98, 2.98], "Hf": [2.71, 2.73, 2.97]}, "guest_off_its_site_Å": 1.33, "largest_move_of_a_host_atom_Å": 2.04, "the_cell's_moment_μB": 0, "highest_filled_orbital": {"eV": 1.74, "percent_on_the_guest": 36}, "lowest_empty_orbital": {"eV": 4.76, "percent_on_the_guest": 7}}}}, "HSE06": {"moments_and_shares": "Hirshfeld's and Voronoi's, in our DFT code", "nearest_atoms_of_the_replaced_atom_Å": {"O": [2.03, 2.11, 2.13, 2.13, 2.14, 2.23, 2.25]}, "by_charge": {"+1": {"nearest_atoms_Å": {"O": [1.97, 1.98, 1.99, 2.02, 2.03, 2.05, 2.91]}, "guest_off_its_site_Å": 0.33, "largest_move_of_a_host_atom_Å": 0.34, "the_cell's_moment_μB": 0, "highest_filled_orbital": {"eV": -0.09, "percent_on_the_guest": 0}, "lowest_empty_orbital": {"eV": 2.81, "percent_on_the_guest": 36}}, "0": {"nearest_atoms_Å": {"O": [1.99, 2.0, 2.04, 2.04, 2.2, 2.58, 2.74]}, "guest_off_its_site_Å": 0.29, "largest_move_of_a_host_atom_Å": 0.4, "the_cell's_moment_μB": 1, "moment_on_the_guest_μB": 0.34, "highest_filled_orbital": {"eV": 0.23, "percent_on_the_guest": 23}, "lowest_empty_orbital": {"eV": 2.4, "percent_on_the_guest": 34}}, "-1": {"nearest_atoms_Å": {"O": [1.98, 1.99, 2.04, 2.06, 2.58, 2.66, 2.77]}, "guest_off_its_site_Å": 0.26, "largest_move_of_a_host_atom_Å": 0.82, "the_cell's_moment_μB": 0, "highest_filled_orbital": {"eV": 0.57, "percent_on_the_guest": 23}, "lowest_empty_orbital": {"eV": 4.02, "percent_on_the_guest": 43}}, "-2": {"nearest_atoms_Å": {"O": [2.07, 2.14, 2.21, 2.23, 2.56, 2.65, 2.74]}, "guest_off_its_site_Å": 0.26, "largest_move_of_a_host_atom_Å": 0.78, "the_cell's_moment_μB": 1, "moment_on_the_guest_μB": 0.56, "highest_filled_orbital": {"eV": 1.87, "percent_on_the_guest": 41}, "lowest_empty_orbital": {"eV": 4.29, "percent_on_the_guest": 52}}, "-3": {"nearest_atoms_Å": {"O": [2.07, 2.1, 2.24, 2.62, 2.8], "Hf": [2.89, 2.91]}, "guest_off_its_site_Å": 1.02, "largest_move_of_a_host_atom_Å": 0.77, "the_cell's_moment_μB": 0, "highest_filled_orbital": {"eV": 1.48, "percent_on_the_guest": 42}, "lowest_empty_orbital": {"eV": 6.07, "percent_on_the_guest": 16}}, "-5": {"nearest_atoms_Å": {"O": [2.36, 2.43, 2.99, 2.99], "Hf": [2.73, 2.75, 2.96]}, "guest_off_its_site_Å": 1.3, "largest_move_of_a_host_atom_Å": 2.05, "the_cell's_moment_μB": 0, "highest_filled_orbital": {"eV": 2.26, "percent_on_the_guest": 36}, "lowest_empty_orbital": {"eV": 5.92, "percent_on_the_guest": 9}}}}, "DD-RSH-CAM": {"moments_and_shares": "Hirshfeld's and Voronoi's, in our DFT code", "nearest_atoms_of_the_replaced_atom_Å": {"O": [2.03, 2.11, 2.12, 2.13, 2.14, 2.23, 2.27]}, "by_charge": {"+1": {"nearest_atoms_Å": {"O": [1.96, 1.97, 1.98, 2.01, 2.03, 2.04, 2.94]}, "guest_off_its_site_Å": 0.33, "largest_move_of_a_host_atom_Å": 0.36, "the_cell's_moment_μB": 0, "highest_filled_orbital": {"eV": -0.1, "percent_on_the_guest": 0}, "lowest_empty_orbital": {"eV": 3.92, "percent_on_the_guest": 36}}, "0": {"nearest_atoms_Å": {"O": [1.98, 1.99, 2.03, 2.04, 2.24, 2.61, 2.77]}, "guest_off_its_site_Å": 0.29, "largest_move_of_a_host_atom_Å": 0.45, "the_cell's_moment_μB": 1, "moment_on_the_guest_μB": 0.26, "highest_filled_orbital": {"eV": 0.11, "percent_on_the_guest": 18}, "lowest_empty_orbital": {"eV": 3.61, "percent_on_the_guest": 26}}, "-1": {"nearest_atoms_Å": {"O": [1.97, 1.98, 2.03, 2.05, 2.57, 2.65, 2.79]}, "guest_off_its_site_Å": 0.25, "largest_move_of_a_host_atom_Å": 0.81, "the_cell's_moment_μB": 0, "highest_filled_orbital": {"eV": 0.57, "percent_on_the_guest": 22}, "lowest_empty_orbital": {"eV": 5.07, "percent_on_the_guest": 43}}, "-2": {"nearest_atoms_Å": {"O": [2.07, 2.15, 2.22, 2.24, 2.55, 2.63, 2.74]}, "guest_off_its_site_Å": 0.24, "largest_move_of_a_host_atom_Å": 0.76, "the_cell's_moment_μB": 1, "moment_on_the_guest_μB": 0.58, "highest_filled_orbital": {"eV": 1.64, "percent_on_the_guest": 38}, "lowest_empty_orbital": {"eV": 5.44, "percent_on_the_guest": 54}}, "-3": {"nearest_atoms_Å": {"O": [2.09, 2.12, 2.24, 2.62, 2.79], "Hf": [2.93, 2.96]}, "guest_off_its_site_Å": 0.96, "largest_move_of_a_host_atom_Å": 0.76, "the_cell's_moment_μB": 0, "highest_filled_orbital": {"eV": 1.56, "percent_on_the_guest": 43}, "lowest_empty_orbital": {"eV": 7.11, "percent_on_the_guest": 16}}, "-5": {"nearest_atoms_Å": {"O": [2.37, 2.43, 2.98, 3.0], "Hf": [2.74, 2.76, 2.99]}, "guest_off_its_site_Å": 1.27, "largest_move_of_a_host_atom_Å": 2.03, "the_cell's_moment_μB": 0, "highest_filled_orbital": {"eV": 2.65, "percent_on_the_guest": 38}, "lowest_empty_orbital": {"eV": 6.91, "percent_on_the_guest": 10}}}}}, "structure": {"host": {"relaxed_in": "r²SCAN", "relaxed_by": "our DFT code", "cell": {"a": 5.246, "b": 5.03, "c": 5.059}, "sites": [["Hf", "4a", 0.0325, 0.2329, 0], ["O", "4a", 0.1329, 0.4299, 0.3604], ["O", "4a", 0.2322, 0.9611, 0.75]], "starting_structure": "a calculated one from the Materials Project"}, "defect_in_r²SCAN": {"supercell_vectors_Å": [[10.492, 0.0, 0.0], [5.246, -10.06, 0.0], [5.246, 0.0, -10.118]], "the_16_nearest_atoms_from_the_guest_by_charge_Å": {"+1": [["O", 1.57, 0.92, -0.86], ["O", 1.06, -1.38, 1.04], ["O", 0.27, 0.93, 1.79], ["O", -1.03, 1.53, -0.88], ["O", -1.5, -1.04, 0.94], ["O", 0.66, -1.32, -1.49], ["O", -2.04, -1.26, -1.63], ["Hf", 2.14, -0.04, 2.38], ["O", -2.31, 1.64, 1.62], ["Hf", -0.58, -2.44, 2.32], ["Hf", 2.03, -0.09, -2.77], ["Hf", 2.44, -2.47, -0.22], ["Hf", 2.42, 2.68, -0.19], ["O", 0.31, 0.92, -3.49], ["Hf", -0.61, 2.7, 2.36], ["Hf", -0.65, -2.42, -2.74]], "0": [["O", -0.97, 1.54, -0.86], ["O", 1.62, 0.85, -0.88], ["O", -1.48, -1.05, 0.99], ["O", 1.11, -1.41, 1.02], ["O", 0.42, 0.87, 2.03], ["O", 1.08, -1.67, -1.58], ["O", -1.82, -1.27, -1.59], ["O", -2.19, 1.59, 1.64], ["Hf", 2.24, -0.13, 2.38], ["Hf", -0.46, -2.46, 2.31], ["Hf", 2.15, -0.19, -2.74], ["Hf", 2.52, -2.48, -0.25], ["O", 0.43, 0.85, -3.45], ["Hf", -0.51, 2.65, 2.4], ["Hf", 2.53, 2.59, -0.19], ["Hf", -0.46, -2.45, -2.7]], "-1": [["O", -0.97, 1.53, -0.85], ["O", 1.62, 0.82, -0.88], ["O", 1.12, -1.41, 1.03], ["O", -1.48, -1.07, 0.99], ["O", 0.4, 0.75, 2.46], ["O", 1.16, -1.77, -1.61], ["O", -1.84, -1.33, -1.6], ["O", -2.18, 1.55, 1.68], ["Hf", 2.21, -0.15, 2.43], ["Hf", -0.44, -2.47, 2.3], ["Hf", 2.16, -0.23, -2.73], ["O", 0.44, 0.82, -3.45], ["Hf", 2.54, -2.5, -0.24], ["Hf", -0.47, 2.54, 2.47], ["Hf", 2.52, 2.55, -0.17], ["Hf", -0.44, -2.48, -2.67]], "-2": [["O", -0.98, 1.61, -0.89], ["O", 1.73, 0.86, -0.98], ["O", -1.53, -1.19, 1.09], ["O", 1.18, -1.55, 1.12], ["O", 0.41, 0.71, 2.43], ["O", 1.17, -1.78, -1.58], ["O", -1.81, -1.36, -1.57], ["O", -2.16, 1.51, 1.69], ["Hf", 2.21, -0.22, 2.43], ["Hf", -0.42, -2.51, 2.33], ["Hf", 2.18, -0.24, -2.7], ["Hf", -0.45, 2.49, 2.47], ["Hf", 2.54, 2.5, -0.17], ["Hf", 2.54, -2.52, -0.2], ["O", 0.46, 0.81, -3.46], ["Hf", -0.4, 2.47, -2.67]], "-3": [["O", -0.08, 0.02, 2.07], ["O", 1.35, 0.43, -1.57], ["O", -1.5, 0.94, -1.38], ["O", 0.83, -2.33, 0.92], ["O", -1.97, -1.84, 0.82], ["Hf", 1.79, -0.86, 2.09], ["Hf", 2.13, 1.9, -0.47], ["Hf", -0.86, 1.91, 2.14], ["O", 0.73, -2.28, -1.86], ["O", -2.58, 0.92, 1.36], ["O", 0.76, 2.88, 0.82], ["O", 2.64, 0.87, 1.35], ["O", 0.52, 2.94, -1.73], ["O", -2.19, -1.94, -1.88], ["Hf", -0.8, 1.85, -3.0], ["Hf", -3.06, 1.88, -0.5]], "-5": [["O", 2.26, -0.33, -0.67], ["O", 0.73, -0.37, 2.3], ["Hf", -2.34, 1.36, 0.11], ["Hf", -0.2, 1.32, -2.38], ["Hf", -0.14, 1.35, 2.64], ["O", 1.29, 2.38, -1.23], ["O", -2.15, 0.88, -1.87], ["O", -1.98, 0.48, 2.18], ["O", -1.32, -2.31, 1.42], ["O", -1.41, -2.4, -1.32], ["O", 1.51, 2.41, 1.33], ["Hf", 2.86, 1.37, 0.07], ["O", 0.87, -0.27, -3.07], ["O", -3.19, -0.48, -0.26], ["O", -1.17, 2.79, 1.38], ["O", -1.22, 2.92, -1.11]]}}}, "notes": {"on all the methods": ["Charges from +1 to −5 were calculated, in a supercell of 96 atoms whose images lie 10.5 Å apart. There, at one mean-value k-point, away from Γ, VASP relaxed 107 defect structures with PBEsol, and then, with r²SCAN, the best at each charge that the defect held. A relaxation stops, often at its first step in the second functional, once it is predicted to gain under 4 meV more in the first or 8 meV in the second (16 after its first step), and that gain is counted. One that runs out of steps may have up to 50 meV left. The size correction (after Kumagai and Oba) uses a static permittivity of 19 to 24 by axis. Of the structures in PBEsol, 52 began from random distortions, at charges of +1, 0, −1, −2 and −3, and one of these came to no usable end. Where PBEsol left other forms near the best there, the lowest few were relaxed in r²SCAN too. Last, nine in PBEsol began from the best structure of a nearby charge. That stage found no clearly lower state that is counted. After all that, two more structures were supplied, since other runs of ours suggested a lower state or a further stable charge. At −5 there was one that we had relaxed from the same defect's structure in a like crystal. At −4 there was one that we had relaxed from the structure that was supplied at the next charge. Each was relaxed in r²SCAN in the first supercell and, if it was sound there, in the larger one, which decides. At −4 and −5 it gave the only state that the defect holds by itself in r²SCAN. This study's search in PBEsol hadn't reached −4 and −5.", "Only the nearest neighbours are listed, so longer bonds may be left out.", "Every value leaves out spin–orbit coupling, which in r²SCAN narrows the host's gap by 0.05 eV (1%). It is strong in the 5d shell of Au, so any level or spin that involves that shell is less sure.", "The host was relaxed with its symmetry kept. On a coarser k-mesh that both codes took, VASP's gap with the supercell's PAW files differs from our DFT code's in HSE06 by −0.092 eV (−1.5%), and in DD-RSH-CAM by −0.169 eV (−2.4%). The conduction-band bottom is set by our DFT code's gap, so depths below it from VASP's cells would change by as much against VASP's own.", "DD-RSH-CAM's share of exact exchange comes from the electronic permittivity in r²SCAN, and wasn't made self-consistent. Fitted to the screening in the random-phase approximation on r²SCAN's bands, its inverse range is 1.53 Å⁻¹.", "The search can still miss a lower structure. In 91 settled defects of a random sample, twelve further random starting structures at each charge that they held lowered the least energy at some Fermi level by over 0.1 eV in 11, in r²SCAN's first supercell. The median of those falls was 0.4 eV (17% of the gap), and the largest 1.9 eV. Counting unstable charges too, 27 of 424 states fell by over 0.1 eV. This record's values include no such further random structures.", "To scale any error here, 0.1 eV is 1.6% of this crystal's gap in HSE06. The tests and other runs of ours that the methods' notes cite mostly used earlier builds of the programs."], "on r²SCAN": ["Aligned by the mean electrostatic potential, HSE06's valence-band top lies 0.73 eV below r²SCAN's, and its conduction-band bottom 0.46 eV above r²SCAN's, whose gap is 4.90 eV with the supercell's settings. Unless it is said below, a deep level stays put while those edges move, so its depth changes by that edge's shift.", "With r²SCAN, VASP also relaxed the states that are stable or nearly so in a larger supercell, of 192 atoms whose images lie 14.3 Å apart, and corrected them likewise. That changed their energies by +0.04 eV at +1, 0.00 eV at 0, −0.01 eV at −1, −0.05 eV at −2, −0.08 eV at −3, −0.45 eV at −4 and −0.36 eV at −5. The results include those changes, while the structures and the relaxation that follows a capture are the first cell's. Any other charge takes the change of the nearest one that was repeated. Counting from the valence-band top, the first cell alone gave (+1/0) at 1.36 eV; (0/−1) at 1.68 eV; (−1/−2) at 3.02 eV; (−2/−3) at 3.48 eV; (−3/−5) at 4.54 eV. A still larger cell might move (−3/−5) by up to as much again, either way.", "The level (−3/−5) takes more than one electron at once (negative U), and there the charge −4 lies 0.80 eV higher.", "At a charge of −1, it has 4 O at 2.00 to 2.08 Å, where Hf had 7 O at 2.03 to 2.24 Å (of which 3 O are now 2.60 to 2.78 Å away), and one O atom has moved 0.8 Å away from the defect's site. At a charge of −2, with one unpaired electron and 54% of the atoms' spin on one Au, it has 4 O at 2.08 to 2.25 Å, where Hf had 7 O at 2.03 to 2.24 Å (of which 3 O are now 2.57 to 2.76 Å away), and lies 0.3 Å off the site, and one O atom has moved 0.8 Å away from the defect's site. At a charge of 0, with one unpaired electron and 71% of the atoms' spin on one O and one Au, it has 5 O at 2.02 to 2.24 Å, where Hf had 7 O at 2.03 to 2.24 Å (of which 2 O are now 2.54 to 2.73 Å away), and lies 0.3 Å off the site. At a charge of +1, it has 6 O at 2.01 to 2.10 Å, where Hf had 7 O at 2.03 to 2.24 Å (of which 1 O is now 2.90 Å away), and lies 0.3 Å off the site. At a charge of −3, it has 3 O at 2.07 to 2.25 Å, where Hf had 7 O at 2.03 to 2.24 Å (of which 4 O are now 2.64 to 3.48 Å away), and lies 1.0 Å off the site, and one O atom has moved 0.8 Å away from the defect's site.", "At a charge of −1 the defect can capture an electron from the conduction-band bottom, which frees 3.10 eV. The atoms then move, by 2.2 amu^½ Å in mass-weighted distance, and give 1.17 eV to phonons, so the emission peaks at 1.94 eV. Of that relaxation, 0.31 eV is the correction for the cell's size, mostly for the ions' polarisation beyond it. The motion and its forces are only those within the cell. By the forces that set off that motion, the phonons' mean energy is 70 meV, and so the Huang–Rhys factor is 17. That makes the band 0.67 eV wide at half its height in the cold, and 0.72 eV at 300 K. The two states' parabolas cross 0.80 eV up, which is the classical barrier to capture without light. Any error in HSE06's gap passes into these energies. Stiff modes rule the phonons' mean energy, so the Huang–Rhys factor is a lower bound. This isn't the light of a transition within Au's own d or f shells, which wasn't calculated. The electron is taken from its band's edge, though by this method it first traps itself in this crystal, by 0.36 eV, which would lower the zero-phonon line by as much. In our tests of an earlier version of this method in GaN, emission peaks were 0.15 to 0.9 eV too low, or 4 to 26% of its gap.", "At a charge of +1 at least one starting structure didn't settle, or moved atoms too far out for this cell, and is left out. Where Au has a partly filled d or f shell, its levels are less sure, since r²SCAN misplaces such a shell. At a charge of −5 the correction for the cell's size is 1.7 eV. It takes the charge as a point, and hasn't been tested here at so high a charge, so what rests on that state is less sure than usual. The study stops at a charge of −5, though the defect may have room for more electrons. So a level may be missing, and the formation energy too high where the Fermi level is high.", "O₂ is taken as no richer than at 1000 K and 1 bar, and all else is at 0 K. With the Fermi level less than 2.16 eV below the conduction-band bottom its energy is below zero, so it would form until it had pushed the Fermi level back.", "The size correction reaches 1.7 eV in the first supercell, so the energy at a charge of −5 is less sure. Its structure at a charge of −5 isn't described here, and may differ by bonds that are broken or made. HSE06 often makes so wide a gap too narrow, by a few tenths of an eV or, in the widest, by over 2 eV, so levels may lie further from one edge or both than is given, and one just inside the true gap may be missed. The edges' error also passes into the formation energies of charged states, and of those with a shallow or localised carrier.", "The chemical potentials rest on energies at 0 K in r²SCAN, by our DFT code, of the elements, the host and any competing phases, each relaxed within its symmetry and searched for lower magnetic states in small cells. Those phases were picked from lists of known and predicted crystals by earlier calculations and learned potentials' estimates, so one may have been missed. Unmeasured cells that seem to be only the host with a little of the guest weren't counted."], "on HSE06": ["Our DFT code then relaxed the perfect cell and seven of the defect's structures in HSE06, on the same lattice. The perfect cell's atoms moved by up to 0.01 Å, which gained 0.01 eV, and the defect's structures were given the same moves beforehand. The valence-band top and the gap of 6.09 eV are HSE06's by our DFT code for the crystal's own cell, whose atoms were relaxed likewise, but on a k-mesh and with its symmetry kept. That widened the gap by 0.01 eV.", "At each structure's end our DFT code searched for a lower electronic state, with the net spin free. The atoms were held in that search, so it can miss a state that is lower only once they have moved. For the states that count it found none more than 0.03 eV lower.", "Last, this hybrid relaxed the defect straight from each supplied structure. At −4 and −5 that gave the state that counts, whose gain on relaxing is from there.", "With r²SCAN, VASP also relaxed the states that are stable or nearly so in a larger supercell, of 192 atoms whose images lie 14.3 Å apart, and corrected them likewise. That changed their energies by +0.04 eV at +1, 0.00 eV at 0, −0.01 eV at −1, −0.05 eV at −2, −0.08 eV at −3, −0.45 eV at −4 and −0.36 eV at −5. HSE06 wasn't run in that cell, and its energies at those charges are given the same changes. A still larger cell might move a level by up to as much again, either way. Any other charge takes the change of the nearest one that was repeated.", "As the Fermi level rises through the gap, the defect's charge goes from +1 to 0, then −1, then −2, then −3, then −5. (+1/0) lies 1.27 eV above the valence-band top and 4.82 eV below the conduction-band bottom. (0/−1) lies 1.52 eV above the valence-band top and 4.57 eV below the conduction-band bottom. (−1/−2) lies 3.06 eV above the valence-band top and 3.03 eV below the conduction-band bottom. (−2/−3) lies 3.59 eV above the valence-band top and 2.50 eV below the conduction-band bottom. (−3/−5) lies 4.57 eV above the valence-band top and 1.52 eV below the conduction-band bottom. It takes more than one electron at once (negative U), and there the charge −4 lies 0.84 eV higher.", "Counting from the valence-band top, the study from r²SCAN's energies, in HSE06's gap of 6.08 eV on r²SCAN's structure, has (+1/0) at 1.32 eV; (0/−1) at 1.67 eV; (−1/−2) at 2.98 eV; (−2/−3) at 3.46 eV; (−3/−5) at 4.40 eV.", "At a charge of −1, it has 4 O at 1.98 to 2.06 Å, where Hf had 7 O at 2.03 to 2.24 Å (of which 3 O are now 2.58 to 2.77 Å away), and lies 0.3 Å off the site, and one O atom has moved 0.8 Å away from the defect's site. At a charge of 0, with one unpaired electron and 75% of the atoms' spin on one O and one Au, it has 5 O at 1.99 to 2.20 Å, where Hf had 7 O at 2.03 to 2.24 Å (of which 2 O are now 2.58 to 2.74 Å away), and lies 0.3 Å off the site. At a charge of −2, with one unpaired electron and 54% of the atoms' spin on one Au, it has 4 O at 2.07 to 2.23 Å, where Hf had 7 O at 2.03 to 2.24 Å (of which 3 O are now 2.56 to 2.74 Å away), and lies 0.3 Å off the site, and one O atom has moved 0.8 Å away from the defect's site. At a charge of +1, it has 6 O at 1.97 to 2.05 Å, where Hf had 7 O at 2.03 to 2.24 Å (of which 1 O is now 2.91 Å away), and lies 0.3 Å off the site. At a charge of −3, it has 3 O at 2.07 to 2.24 Å, where Hf had 7 O at 2.03 to 2.24 Å (of which 4 O are now 2.62 to 3.45 Å away), and lies 1.0 Å off the site, and one O atom has moved 0.8 Å away from the defect's site.", "The defect's own relaxation in HSE06 gained 0.10 eV at +1, 0.06 eV at 0, 0.04 eV at −1, 0.02 eV at −2, 0.02 eV at −3, 0.01 eV at −4 and 0.02 eV at −5.", "At a charge of −2 the defect can capture a hole from the valence-band top, which frees 3.06 eV. The atoms then move, by 2.3 amu^½ Å in mass-weighted distance, and give 1.23 eV to phonons, so the emission peaks at 1.83 eV. Of that relaxation, 0.32 eV is the correction for the cell's size, mostly for the ions' polarisation beyond it. The motion and its forces are only those within the cell. By the forces that set off that motion, the phonons' mean energy is 62 meV, and so the Huang–Rhys factor is 20. That makes the band 0.65 eV wide at half its height in the cold, and 0.71 eV at 300 K. The two states' parabolas cross 0.68 eV up, which is the classical barrier to capture without light. Any error in HSE06's gap passes into these energies. Stiff modes rule the phonons' mean energy, so the Huang–Rhys factor is a lower bound. This isn't the light of a transition within Au's own d or f shells, which wasn't calculated. This hybrid's light, as it's calculated here, wasn't checked against measurement.", "At a charge of +1 at least one starting structure didn't settle, or moved atoms too far out for this cell, and is left out. Where Au has a partly filled d or f shell, its levels are less sure, since its starting structures and spins come mostly from semilocal functionals, and a hybrid too can misplace such a shell. At a charge of −5 the correction for the cell's size is 2.5 eV. It takes the charge as a point, and hasn't been tested here at so high a charge, so what rests on that state is less sure than usual. The study stops at a charge of −5, though the defect may have room for more electrons. So a level may be missing where the Fermi level is high.", "HSE06 often makes so wide a gap too narrow, by a few tenths of an eV or, in the widest, by over 2 eV, so levels may lie further from one edge or both than is given, and one just inside the true gap may be missed.", "The search can miss holes that are trapped on separate anions, and the hybrid was given a further start for them only where its notes say so, on one choice of atoms. So a state with several holes may lie lower than any here, by some tenths of an eV or more, which would move or add levels on the valence band's side."], "on DD-RSH-CAM": ["Our DFT code then relaxed the perfect cell and eight of the defect's structures in DD-RSH-CAM, on the same lattice. The perfect cell's atoms moved by up to 0.01 Å, which gained 0.03 eV, and the defect's structures were given the same moves beforehand. The valence-band top and the gap of 7.12 eV are DD-RSH-CAM's by our DFT code for the crystal's own cell, whose atoms were relaxed likewise, but on a k-mesh and with its symmetry kept. That widened the gap by 0.03 eV. DD-RSH-CAM's share of exact exchange falls from 100% at short range to 21% at long range, which is the inverse of the crystal's electronic permittivity, and is half way between at 0.3 Å. Where a band edge is made of d levels whose shell isn't full, DD-RSH-CAM's gap can be far too wide: by 1 to 3 eV in the monoxides from MnO to NiO (Liu et al., 2020, J. Phys.: Condens. Matter 32, 015502). In our tests it is 0.7 eV too wide in TiO₂, whose shell is empty, and in LiCoO₂, whose cobalt has no moment, it is 6.5 eV where HSE06 gives 4.2.", "At each structure's end our DFT code searched for a lower electronic state, with the net spin free. The atoms were held in that search, so it can miss a state that is lower only once they have moved. For the states that count it found none more than 0.03 eV lower.", "At a charge of +1 the defect was also relaxed from this hybrid's state at a charge of 0, with a further hole put on another O nearby, which gave no clearly lower state with that hole trapped. Last, this hybrid relaxed the defect straight from each supplied structure. At −4 and −5 that gave the state that counts, whose gain on relaxing is from there.", "With r²SCAN, VASP also relaxed the states that are stable or nearly so in a larger supercell, of 192 atoms whose images lie 14.3 Å apart, and corrected them likewise. That changed their energies by +0.04 eV at +1, 0.00 eV at 0, −0.01 eV at −1, −0.05 eV at −2, −0.08 eV at −3, −0.45 eV at −4 and −0.36 eV at −5. DD-RSH-CAM wasn't run in that cell, and its energies at those charges are given the same changes. A still larger cell might move a level by up to as much again, either way. Any other charge takes the change of the nearest one that was repeated.", "As the Fermi level rises through the gap, the defect's charge goes from +1 to 0, then −1, then −2, then −3, then −5. (+1/0) lies 1.68 eV above the valence-band top and 5.44 eV below the conduction-band bottom. (0/−1) lies 2.17 eV above the valence-band top and 4.95 eV below the conduction-band bottom. (−1/−2) lies 3.44 eV above the valence-band top and 3.68 eV below the conduction-band bottom. (−2/−3) lies 4.24 eV above the valence-band top and 2.89 eV below the conduction-band bottom. (−3/−5) lies 5.29 eV above the valence-band top and 1.84 eV below the conduction-band bottom. It takes more than one electron at once (negative U), and there the charge −4 lies 0.78 eV higher.", "Counting from the valence-band top, the study from r²SCAN's energies, in HSE06's gap of 6.1 eV, has (+1/0) at 1.32 eV; (0/−1) at 1.67 eV; (−1/−2) at 2.98 eV; (−2/−3) at 3.46 eV; (−3/−5) at 4.40 eV. That puts (+1/0) 4.76 eV, (0/−1) 4.41 eV, (−1/−2) 3.10 eV, (−2/−3) 2.63 eV and (−3/−5) 1.68 eV below HSE06's conduction-band bottom.", "At a charge of −1, it has 4 O at 1.97 to 2.05 Å, where Hf had 7 O at 2.03 to 2.25 Å (of which 3 O are now 2.57 to 2.79 Å away), and lies 0.3 Å off the site, and one O atom has moved 0.8 Å away from the defect's site. At a charge of 0, with one unpaired electron and 79% of the atoms' spin on one O and one Au, it has 5 O at 1.98 to 2.24 Å, where Hf had 7 O at 2.03 to 2.25 Å (of which 2 O are now 2.61 to 2.77 Å away), and lies 0.3 Å off the site. At a charge of −2, with one unpaired electron and 55% of the atoms' spin on one Au, it has 4 O at 2.07 to 2.24 Å, where Hf had 7 O at 2.03 to 2.25 Å (of which 3 O are now 2.55 to 2.74 Å away), and one O atom has moved 0.8 Å away from the defect's site. At a charge of +1, it has 6 O at 1.96 to 2.04 Å, where Hf had 7 O at 2.03 to 2.25 Å (of which 1 O is now 2.94 Å away), and lies 0.3 Å off the site. At a charge of −3, it has 3 O at 2.09 to 2.24 Å, where Hf had 7 O at 2.03 to 2.25 Å (of which 4 O are now 2.62 to 3.42 Å away), and lies 1.0 Å off the site, and one O atom has moved 0.8 Å away from the defect's site.", "The defect's own relaxation in DD-RSH-CAM gained 0.16 eV at +1, 0.09 eV at 0, 0.05 eV at −1, 0.02 eV at −2, 0.03 eV at −3, 0.04 eV at −4 and 0.03 eV at −5.", "At a charge of −1 the defect can capture an electron from the conduction-band bottom, which frees 3.68 eV. The atoms then move, by 2.4 amu^½ Å in mass-weighted distance, and give 1.53 eV to phonons, so the emission peaks at 2.15 eV. Of that relaxation, 0.33 eV is the correction for the cell's size, mostly for the ions' polarisation beyond it. The motion and its forces are only those within the cell. By the forces that set off that motion, the phonons' mean energy is 76 meV, and so the Huang–Rhys factor is 20. That makes the band 0.80 eV wide at half its height in the cold, and 0.85 eV at 300 K. The two states' parabolas cross 0.75 eV up, which is the classical barrier to capture without light. Any error in DD-RSH-CAM's gap passes into these energies. Stiff modes rule the phonons' mean energy, so the Huang–Rhys factor is a lower bound. This isn't the light of a transition within Au's own d or f shells, which wasn't calculated. This hybrid's light, as it's calculated here, wasn't checked against measurement.", "At a charge of +1 at least one starting structure didn't settle, or moved atoms too far out for this cell, and is left out. Where Au has a partly filled d or f shell, its levels are less sure, since its starting structures and spins come mostly from semilocal functionals, and a hybrid too can misplace such a shell. At a charge of −5 the correction for the cell's size is 2.5 eV. It takes the charge as a point, and hasn't been tested here at so high a charge, so what rests on that state is less sure than usual. The study stops at a charge of −5, though the defect may have room for more electrons. So a level may be missing where the Fermi level is high.", "The search can miss holes that are trapped on separate anions, and the hybrid was given a further start for them only where its notes say so, on one choice of atoms. So a state with several holes may lie lower than any here, by some tenths of an eV or more, which would move or add levels on the valence band's side.", "A further hole began with its spin parallel to the others. "]}, "run_times": ["HSE06 single point, with a search for lower states, in our DFT code (96 atoms): 877 s on 8 vCPUs (AMD EPYC).", "HSE06 relaxation, with a search for lower states, in our DFT code (96 atoms): 593 s on 8 vCPUs (AMD EPYC).", "HSE06 band edges of the host in our DFT code (12 atoms): 23 s on 16 vCPUs (AMD EPYC).", "HSE06 relaxation of the host's own cell in our DFT code (12 atoms): 108 s on 8 vCPUs (Intel Xeon).", "HSE06 band edges of the host in our DFT code (12 atoms): 85 s on 8 vCPUs (Intel Xeon).", "HSE06 relaxation, with a search for lower states, in our DFT code, 5 runs (96 atoms): 24 to 48 s each on one H200.", "DD-RSH-CAM single point, with a search for lower states, in our DFT code (96 atoms): 1,168 s on 8 vCPUs (AMD EPYC).", "DD-RSH-CAM relaxation, with a search for lower states, in our DFT code, 2 runs (96 atoms): 1,048 to 7,920 s each on 8 vCPUs (AMD EPYC).", "DD-RSH-CAM band edges of the host in our DFT code (12 atoms): 36 s on 16 vCPUs (AMD EPYC).", "DD-RSH-CAM relaxation of the host's own cell in our DFT code (12 atoms): 129 s on 8 vCPUs (AMD EPYC).", "DD-RSH-CAM band edges of the host in our DFT code (12 atoms): 186 s on 8 vCPUs (Intel Xeon).", "DD-RSH-CAM relaxation, with a search for lower states, in our DFT code, 5 runs (96 atoms): 36 to 52 s each on one H200.", "HSE06 relaxation, with a search for lower states, in our DFT code, 2 runs (96 atoms): 25 to 43 s each on one H100.", "HSE06 single point, with a search for lower states, in our DFT code (96 atoms): 13 s on one H200.", "DD-RSH-CAM relaxation, with a search for lower states, in our DFT code, 2 runs (96 atoms): 41 to 66 s each on one H100.", "DD-RSH-CAM single point, with a search for lower states, in our DFT code (96 atoms): 30 s on one H200.", "HSE06 single point of a reference in our DFT code, 2 runs (1 to 2 atoms): 15 to 61 s each on 8 vCPUs (AMD EPYC).", "r²SCAN single point, with a search for lower states, in our DFT code, 7 runs (96 atoms): 90 to 189 s each on 8 vCPUs (AMD EPYC, AMD EPYC 9755, Intel Xeon).", "r²SCAN single point of a reference in our DFT code, 2 runs (1 to 2 atoms): 7 s each on 8 vCPUs (AMD EPYC, Intel Xeon).", "G₀W₀ of the host in our DFT code (12 atoms): 14 s on 16 vCPUs (AMD EPYC).", "G₀W₀ of a doped supercell in our DFT code, 4 runs (96 atoms): 100 to 124 s each on 16 vCPUs (AMD EPYC)."]}